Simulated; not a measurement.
{"formula": "Sr3Pt2O6", "space_group": "C2/c", "property": "relaxed structure and formation energy", "method": {"name": "r²SCAN", "program": "dft", "known_error": "On oxides and halides in our tests, it missed measured formation enthalpies by 0.07 eV per atom and volumes by 1% on average. Its competing phases and elements may have used any of our builds. Put on one zero, their energies agreed within 0.13 meV per atom in nine of ten, but about one magnetic run in fifty ended in another state."}, "notes": ["A learned potential took the relaxation's first steps, and DFT finished it. No distortion of lower symmetry was looked for, except any that an order of spins or orbitals brings, so the crystal may be unstable against one.", "The values with spin–orbit coupling rest on a further run, with no atom moved. All the others leave it out.", "The hull is built from a list of measured and predicted phases of these elements, in the same method. Most of those were relaxed by a learned potential and then loosely by DFT, which in a few left the potential's cell as it was.", "In our tests the cohesive energies of 22 transition metals missed by 0.4 eV per atom on average, and a compound carries its elements' errors in proportion.", "A label such as Sr1 counts that element's sites, in the structure's order.", "The formation energy is relative to fcc Sr (ferromagnetic in r²SCAN, unlike the real metal; the moments lower that metal by about 8 meV per Sr atom), fcc Pt and O₂ molecules.", "Our list of phases has no other structure of this formula, so none was compared.", "In our tests on compounds of Rh, Ir, Pd, Pt or Au with oxygen or a halogen, the gap in r²SCAN was typically 30 to 50% narrower than HSE06's, which may itself be too wide."], "values": {"formation_energy_eV_per_atom": -2.05, "energy_above_hull_meV_per_atom": 0, "cohesive_energy_eV_per_atom": 5.12, "band_gap_eV": 2.24, "gap_is_direct": false, "least_direct_gap_eV": 2.28, "density_g_per_cm3": 7.83, "volume_Å3_per_atom": 14.44, "magnetic_order": "none", "formation_energy_with_spin_orbit_eV_per_atom": -2.055, "band_gap_with_spin_orbit_eV": 2.21, "least_direct_gap_with_spin_orbit_eV": 2.24, "dimensions_of_bonding": 3, "is_polar": false, "nearest_neighbours_Å": {"Pt–O": 2.03, "Sr–O": 2.45}, "neighbours": {"Sr1": "8 O at 2.52 to 2.88 Å", "Sr2": "8 O at 2.45 to 2.96 Å", "Pt1": "6 O (4 at 2.03 and 2 at 2.05 Å) [PtO₆ octahedron, angles 81 to 99°]", "Pt2": "4 O at 2.05 Å [PtO₄ square, angles 80 to 100°]", "O1 and O3": "2 Pt at 2.03 to 2.05 Å (95 to 96° apart) and 4 Sr at 2.51 to 2.96 Å", "O2": "1 Pt at 2.05 Å and 4 Sr at 2.45 to 2.59 Å"}, "shortest_distances_of_other_pairs_Å": {"Pt–Pt": 3.02, "Sr–Pt": 3.12, "Sr–Sr": 3.53}, "lowest_mixture_of_other_formulas": [{"formula": "Sr4PtO6", "space_group": "R-3c", "share_of_atoms": 0.6, "formation_energy_eV_per_atom": -2.488, "structure_is_from": "the Materials Project"}, {"formula": "SrPt2O4", "space_group": "P-1", "share_of_atoms": 0.382, "formation_energy_eV_per_atom": -1.447, "structure_is_by_analogy": true}, {"formula": "Pt", "share_of_atoms": 0.018}], "energy_above_that_mixture_meV_per_atom": -5}, "structure": {"cell": {"a": 9.511, "b": 9.869, "c": 6.77, "beta": 90.96}, "sites": [["Sr", "4e", 0, 0.5913, 0.25], ["Sr", "8f", 0.1826, 0.075, 0.6258], ["Pt", "4c", 0.25, 0.25, 0], ["Pt", "4e", 0, 0.1804, 0.25], ["O", "8f", 0.054, 0.1737, 0.9585], ["O", "8f", 0.1574, 0.4324, 0.0636], ["O", "8f", 0.2148, 0.1849, 0.28]], "relaxed_in": "r²SCAN", "before_relaxation": {"source": "a guess, made by putting other elements into another crystal's structure, and relaxing or resizing it with learned potentials", "space_group": "C2/c", "cell": {"a": 9.549, "b": 9.862, "c": 6.769, "beta": 91.1}, "sites": [["Sr", "4e", 0, 0.591, 0.25], ["Sr", "8f", 0.1823, 0.075, 0.6251], ["Pt", "4c", 0.25, 0.25, 0], ["Pt", "4e", 0, 0.1832, 0.25], ["O", "8f", 0.0545, 0.1752, 0.9581], ["O", "8f", 0.1578, 0.4329, 0.0632], ["O", "8f", 0.215, 0.1861, 0.2798]]}}, "notes_on_the_results": {"notes": ["Through its 8 O, Sr1 shares faces with 4 Sr and 2 Pt, edges with 4 Sr, and corners with 4 Sr and 6 Pt. Through its 8 O, Sr2 shares faces with 4 Sr and 2 Pt, edges with 4 Sr and 2 Pt, and corners with 4 Sr and 4 Pt. Through its 6 O, Pt1 shares faces with 6 Sr, edges with 2 Pt, and corners with 6 Sr. Through its 4 O, Pt2 shares edges with 4 Sr and 2 Pt, and corners with 8 Sr.", "The relaxed crystal is itself among the listed phases, one built by analogy with a form of Sr₃CuPtO₆.", "No moments survive from a start with parallel spins.", "The band gap is indirect, from Γ to a point near k = (0.68, 0.01, −0.1). The least direct gap lies at Γ. Here k is in the reciprocal axes of the conventional cell."]}, "run_times": {"relaxation_and_ground_state": ["The learned potential PET-MAD, first guess at the structure, which DFT may not use (22 atoms): 17 s on 4 vCPUs (Intel Xeon).", "r²SCAN single point, 2 runs (22 atoms): 11 s (16 k-points) and 29 s (32 k-points, spin-polarised) on 4 vCPUs (AMD EPYC).", "r²SCAN single point (22 atoms, 128 k-points): 12 s on 16 vCPUs (AMD EPYC).", "r²SCAN relaxation (22 atoms, 32 k-points, 6 steps): 13 s on 16 vCPUs (AMD EPYC).", "r²SCAN single point with band energies, 2 runs (22 atoms, 32 k-points): 10 s (bands at 76 k-points) and 11 s (bands at 35 k-points) on 16 vCPUs (AMD EPYC).", "r²SCAN single point with band energies (22 atoms, 32 k-points, bands at 15 k-points): 18 s on 4 vCPUs (AMD EPYC).", "r²SCAN+SOC single point with band energies (22 atoms, 16 k-points, bands at 12 k-points): 18 s on 16 vCPUs (AMD EPYC).", "Together these used 22 vCPU-minutes."]}}